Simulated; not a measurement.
{"material": "amorphous Zr₄₇La₂₈Y₂₅ oxide", "nominal_atomic_percent": {"La": 10.24, "O": 63.44, "Y": 9.14, "Zr": 17.18}, "how_its_cells_were_made": "The learned potential PET-MAD-S 1.6 cooled 6 melts of about 103 atoms (starting temperature 3800 to 4500 K) at 84 to 98 K/ps, with its pressure corrected to DFT's, to 45% of their starting temperature, and then to 300 K in a few ps. VASP, in r²SCAN+rVV10 without spin, then relaxed each glass's atoms and volume at 0 K. Springs kept the hot anions from pairing. So fast a quench leaves more disorder than a real glass has, and the composition may really crystallise or unmix.", "cell": "Number 1 of 6. One cell's values scatter about the glass's.", "atoms_in_the_cell": {"La": 11, "O": 64, "Y": 9, "Zr": 17}, "structure": {"method": "A learned potential's quench, last relaxed in r²SCAN+rVV10 by our DFT code.", "cubic_cell_side_angstrom": 11.273, "positions_angstrom": {"La": [[4.81, 7.86, 9.75], [10.52, 5.55, 10.68], [1.28, 8.49, 0.43], [1.44, 9.74, 3.87], [8.11, 1.87, 9.19], [9.96, 11.06, 6.14], [9.13, 8.65, 9.39], [10.66, 6.88, 6.03], [5.05, 8.37, 2.99], [2.98, 4.92, 0.88], [3.64, 0.09, 0.77]], "O": [[5.41, 11.14, 10.44], [5.32, 5.76, 11.2], [8.77, 11.09, 10.41], [2.82, 9.21, 2.01], [5.52, 10.55, 2.06], [9.68, 3.6, 3.38], [10.87, 1.59, 9.45], [7.83, 6.23, 9.95], [5.6, 2.16, 8.8], [10.78, 2.15, 6.19], [9.38, 3.89, 8.97], [9.87, 1.51, 1.29], [7.23, 7.35, 2.62], [6.23, 9.9, 4.73], [2.01, 8.03, 8.33], [9.49, 4.57, 6.43], [6.76, 1.83, 2.25], [3.25, 1.79, 2.3], [4.51, 5.6, 8.75], [5.45, 1.28, 4.57], [0.26, 0.68, 3.84], [7.19, 3.84, 4.89], [1.28, 1.28, 0.32], [7.44, 6.65, 6.68], [9.04, 9.24, 7.1], [9.05, 5.3, 1.15], [10.06, 6.63, 8.47], [3.7, 9.08, 4.83], [3.57, 4.82, 3.03], [4.56, 4.14, 5.8], [8.18, 10.35, 2.25], [3.83, 1.34, 6.78], [5.02, 7.84, 7.28], [0.63, 4.16, 9.53], [1.18, 8.3, 5.65], [3.21, 6.2, 6.53], [10.17, 9.64, 4.09], [2.97, 9.48, 10.37], [0.86, 11.04, 7.05], [8.1, 1.87, 6.82], [8.52, 8.18, 0.38], [6.72, 4.79, 2.31], [10.98, 10.2, 1.44], [8.65, 0.93, 4.27], [6.57, 4.35, 7.82], [2.75, 0.62, 9.38], [5.63, 6.58, 4.72], [3.52, 10.07, 7.44], [1.63, 2.64, 7.73], [2.7, 0.17, 4.78], [0.83, 5.14, 6.95], [9.28, 6.49, 4.0], [1.79, 6.42, 10.7], [5.96, 11.06, 7.16], [11.03, 7.1, 1.69], [0.68, 5.81, 4.22], [4.75, 3.29, 0.65], [0.13, 9.88, 9.94], [5.81, 8.18, 0.57], [6.86, 8.97, 9.14], [0.69, 4.23, 1.55], [1.77, 2.88, 4.64], [3.14, 3.69, 9.98], [7.26, 3.34, 10.75]], "Y": [[6.85, 8.94, 6.83], [5.0, 3.07, 2.9], [8.22, 3.22, 1.51], [7.01, 10.02, 0.28], [5.85, 2.54, 6.48], [1.21, 2.26, 2.56], [9.27, 8.29, 2.48], [2.27, 5.55, 8.64], [2.53, 4.84, 4.95]], "Zr": [[8.98, 2.94, 5.23], [5.35, 3.92, 10.12], [1.81, 10.05, 8.71], [6.79, 0.19, 3.4], [11.01, 3.63, 7.65], [3.02, 8.17, 6.54], [10.71, 5.34, 2.79], [8.26, 5.42, 8.14], [1.63, 2.33, 9.78], [5.33, 5.78, 6.77], [4.47, 10.96, 5.57], [9.92, 0.11, 2.8], [10.69, 0.31, 11.01], [7.28, 5.77, 4.02], [1.76, 1.47, 6.06], [4.69, 0.38, 8.63], [7.13, 6.44, 0.67]]}}, "density": {"method": "The volume that VASP's r²SCAN+rVV10 gave after the learned potential's quench.", "known_error": "It was 4% from the measured density (root mean square) in 45 oxide glasses and dense films.", "g_per_cm3": 5.68}, "thermal_conductivity": {"method": "Calculated by the harmonic theory of Allen and Feldman, in r²SCAN+rVV10 without spin, by our plane-wave PAW DFT code. That relaxed the cell's atoms again at its volume, to 0.003 eV/Å, and found its force constants by perturbation theory, at 500 eV and Γ. They were interpolated to 4×4×4 wavevectors, with the long-ranged forces of the Born charges. A mode's diffusivity sums its couplings to the others by the heat flux, and we gave that sum's delta function a Gaussian's standard deviation of 0.99 meV, which is four spacings of the lower half of the modes. The modes have Bose–Einstein statistics, and the structure is frozen at every temperature. Anharmonicity, the long free paths of sound waves, any electrons' heat and a film's interfaces are left out.", "known_error": "It usually reads low, and it failed its check on films. For about 55 bulk oxide glasses at room temperature, it gave a median 0.8 of the measured value, and 0.65 to 1.1 for eight in ten. About a quarter of those were measured as diffusivities, which we multiplied by our own heat capacities. For 19 oxide and nitride films the median was 0.8 too, but that range was 0.5 to 1.6, and it predicted the changes between one laboratory's films no better than assuming none. In–Zn and In–Ga–Zn oxides read 0.45 to 0.75, and no oxide of Hf or Zr could be checked. Other temperatures are nearly unchecked, and the cold values can be much lower still, as Si₃N₄'s was at 100 K.", "at_300_k_w_per_m_k": 0.843, "along_x_y_and_z_at_300_k_w_per_m_k": [0.845, 0.823, 0.86], "by_temperature_w_per_m_k": {"100 K": 0.433, "150 K": 0.602, "200 K": 0.716, "250 K": 0.792, "300 K": 0.843, "400 K": 0.902, "500 K": 0.934, "600 K": 0.952}}, "dielectric_response": {"method": "Perturbation theory in r²SCAN+rVV10 by our DFT code, on a shifted 2×2×2 mesh, with the ions' part from the harmonic modes at Γ. One soft mode can dominate that part in a cell.", "known_error": "These weren't themselves checked against measurements. In 356 oxide cells both constants were a median 2% above those of a method in VASP, whose static constant erred by about 25% against measured oxides. That one was 1.6 to 1.8 times too high for five of nine films with much La or Zr, and only 0.4 to 0.6 of the four highest measured constants, those of Nb₂O₅, SrTa₂O₆, LaLuO₃ and a bismuth borate.", "electronic_dielectric_constant": 4.36, "static_dielectric_constant": 23.6, "mean_born_charges_e": {"La": 4.16, "O": -2.59, "Y": 3.9, "Zr": 4.99}}, "run_times": ["r²SCAN+rVV10 relaxation, perturbation theory with a field and Allen–Feldman sums in our DFT code (101 atoms): 600 s on 16 vCPUs (AMD EPYC)."]}